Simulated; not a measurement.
{"formula": "Zn2P2S6", "space_group": "C2/m", "property": "relaxed structure and ground state", "method": {"name": "BLYP", "program": "dft", "in_general": "The crystal is relaxed with density functional theory in a plane-wave PAW code, using BLYP, a GGA functional, with spin. DFT starts from a learned potential's guess (PET-MAD or PET-OMat) where that lies near the starting structure, and from the starting structure too where the guess goes far. A few collinear magnetic orders are tried wherever a moment survives, and the relaxation keeps the starting symmetry unless such an order lowers it. All this is at 0 K, for perfectly ordered crystals, without zero-point energy, spin–orbit coupling, a Hubbard U or long-range dispersion forces."}, "notes": ["Its formula, as written here, counts as 2 formula units."], "caution": "Some of these results are doubtful; see the notes after them.", "values": {"volume_Å3_per_atom": 40.89, "density_g_per_cm3": 1.56, "formation_energy_eV_per_atom": -0.38, "band_gap_eV": 1.78, "least_direct_gap_eV": 2.2, "magnetic_order": "none"}, "structure": {"cell": {"a": 6.157, "b": 10.667, "c": 12.694, "beta": 101.17}, "sites": [["Zn", "4g", 0, 0.1666, 0], ["P", "4i", 0.4639, 0, 0.9098], ["S", "4i", 0.2274, 0, 0.1317], ["S", "8j", 0.2154, 0.3374, 0.1316]], "relaxed_in": "BLYP", "starting_structure": "a calculated one from the Materials Project", "before_relaxation": {"space_group": "C2/m", "cell": {"a": 6.011, "b": 10.41, "c": 7.493, "beta": 105.37}, "sites": [["Zn", "4g", 0, 0.167, 0], ["P", "4i", 0.4493, 0, 0.847], ["S", "4i", 0.245, 0, 0.2236], ["S", "8j", 0.2384, 0.3355, 0.2238]]}}, "notes_on_the_results": {"notes": ["Relaxed Zn₂P₂S₆ (its formula unit is taken as ZnPS₃): space group C2/m, 10 atoms in the primitive cell, 40.89 Å³ per atom, 1.56 g/cm³", "Neighbours: Zn has 6 S at 2.65 Å [ZnS₆ octahedron, angles 86 to 96°]. P has 3 S at 2.07 Å and 1 P at 2.25 Å. S1 has 1 P at 2.07 Å and 2 Zn at 2.65 Å. S2 has 1 P at 2.07 Å and 2 Zn at 2.65 Å. The shortest Zn–Zn distance is 3.55 Å.", "The strongest bonds, judged by their lengths, form layers.", "DFT ends in this structure from a learned potential's guess, which lay near the starting structure.", "Formation energy: −0.380 eV per atom, from hcp Zn (space group P6_3/mmc), black P (space group Cmce; measured enthalpies usually start from red P or else from white P, which lies higher) and orthorhombic S₈ (space group Fddd).", "Magnetism: no moments survive from a start with parallel spins.", "Band gap (BLYP): 1.78 eV, indirect, from a point near k = (0.33, 1, 0) to Γ. The least direct gap is 2.20 eV, at Γ. Here k is in the reciprocal axes of the conventional cell."], "on_the_method": {"caveats": ["Its layers, chains or molecules are all but unbound in this functional, so its volume probably depends on where the relaxation stopped."]}}, "run_times": {"this_calculation": ["BLYP single point (10 atoms, 48 k-points, spin-polarised): 8 s on 4 vCPUs (AMD EPYC).", "BLYP relaxation, 2 runs (10 atoms): 28 s (30 k-points, cell with vacuum, 16 steps) and 61 s (48 k-points, 29 steps) on 4 vCPUs (Intel Xeon).", "BLYP relaxation (10 atoms, 108 k-points, cell with vacuum, 2 steps): 6 s on 16 vCPUs (AMD EPYC).", "BLYP single point with band energies, 2 runs (10 atoms, 30 k-points, cell with vacuum): 7 s (bands at 29 k-points) and 11 s (bands at 81 k-points) on 4 vCPUs (AMD EPYC).", "Together these used 9.3 vCPU-minutes."]}}